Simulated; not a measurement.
{"formula": "Li2BeSiO4", "space_group": "Pc", "property": "large polarons", "method": {"name": "r²SCAN, by Fröhlich's model and Feynman's solution of it, from the band masses, the Born charges and the vibrations at Γ", "program": "dft", "known_error": "In our tests on six simple semiconductors and halides, the electrons' coupling lay within 20% of the value that follows from measurements in five (listed by Devreese, arXiv:cond-mat/0004497) and was half of it in CuCl (whose measured phonon we took from memory), and holes, edges of d or f bands and compounds of Pb, Bi or Po weren't tested."}, "notes": ["Masses are in electron masses, at the polar phonons' energy from each band edge, and α is the Fröhlich coupling. The model leaves out short-range forces, which can trap a carrier whatever its α.", "Here k is in the reciprocal vectors of the cell that is given.", "The remaining notes are on the crystal's structure and ground state.", "The gap in r²SCAN is typically 20 to 30% too narrow, by our tests."], "values": {"electron_frohlich_coupling": 1.83, "electron_polaron_binding_meV": 200, "electron_polaron_mass_m_e": 0.83, "hole_frohlich_coupling": 4.8, "hole_polaron_binding_meV": 549, "hole_polaron_mass_m_e": 18, "mean_longitudinal_polar_phonon_meV": 106}, "structure": {"cell": {"a": 4.691, "b": 4.933, "c": 7.675, "beta": 127.68}, "sites": [["Li", "2a", 0, 0.1649, 0], ["Li", "2a", 0.2525, 0.3243, 0.7523], ["Be", "2a", 0.5118, 0.1792, 0.5012], ["Si", "2a", 0.7609, 0.3209, 0.2501], ["O", "2a", 0.1371, 0.3006, 0.2805], ["O", "2a", 0.4536, 0.1423, 0.0341], ["O", "2a", 0.6398, 0.361, 0.7197], ["O", "2a", 0.8272, 0.1995, 0.4697]], "relaxed_in": "r²SCAN", "starting_structure": "a calculated one from the Materials Project"}, "ground_state": {"method": "r²SCAN", "program": "dft", "energy_above_hull_meV_per_atom": 0, "magnetic_order": "none"}, "notes_on_the_results": {"notes": ["ε∞ is 2.67 and ε₀ is 6.12, and 1/ε∞ − 1/ε₀, as a mean over directions, is 0.211. The longitudinal polar modes that screen most lie between 67 and 132 meV.", "Electrons, at Γ: the conductivity mass is 0.59, and α uses ⟨√m⟩² = 0.57. Summed over the polar modes, α is 1.83, and with a mean phonon of 106 meV the length √(ħ/2mω) is 7.9 Å. The polaron is bound by 200 meV, and its mass is 0.83.", "Holes, at the zone-boundary point k = (0.5, 0, −1): the conductivity mass is 4.4, and α uses ⟨√m⟩² = 3.9. Summed over the polar modes, α is 4.80, and with a mean phonon of 107 meV the length √(ħ/2mω) is 3.0 Å. The polaron is bound by 549 meV, and its mass is 18. With the band's anisotropy, the coupling adds to the polaron's mass, to first order, as α = 5.39 would in a round band. By direction and band, the masses run from about 1.6 to 6.7 or more, so one mass stands for them only roughly. So heavy a carrier, with so short a length, may really be a small polaron, which this model doesn't describe. Many carriers would lie further from the edge than the band was followed, so the conductivity mass and the polaron's mass are rough.", "Each band within 0.12 eV of an edge is calculated out to 0.4 Å⁻¹ from it, and interpolated smoothly between the calculated directions. The conductivity mass is from the carriers' mean squared speed in those bands, by Boltzmann's weights. Their kT is set to two fifths of the phonons' energy, so that a parabolic band's current would be carried at that energy.", "For the coupling and the range of masses, a band is taken as a parabola in each direction, which understates α and the polaron's mass where it flattens further out. Where it doesn't reach the phonons' energy, the parabola is fitted where it comes nearest to that, and is rough. In the coupling, a split-off band counts by its Boltzmann factor at 300 K, or is left out if it's over 0.04 eV away and flat in some direction. A polaron's mass is the conductivity mass times the factor that Feynman's whole solution gives for the ellipsoid that best fits its band."]}, "run_times": {"this_property": ["r²SCAN DFPT Γ-point phonons, permittivity and Born charges with their ground state (16 atoms, 72 k-points, further k-points of its own for the field's response): 86 s on 4 vCPUs (AMD EPYC).", "r²SCAN single point with band energies, 2 runs (16 atoms, 72 k-points, bands at 105 k-points): 9 to 11 s each on 16 vCPUs (AMD EPYC).", "r²SCAN single point with band energies (16 atoms, 72 k-points, bands at 6 k-points): 8 s on 4 vCPUs (AMD EPYC).", "Together these used 12 vCPU-minutes."]}}